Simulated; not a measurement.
{"formula": "Bi4O7", "space_group": "P-1", "property": "point defect", "of": {"defect": "F on O's site", "site": ["O", "2i", 0.2861, 0.0463, 0.4372]}, "method": {"name": "DD-RSH-CAM supercell at one k-point, with the atoms held where r²SCAN left them after a search in PBEsol, and corrected for its size", "program": "VASP 6.6.1, with our DFT code for the band gap and the permittivities, and pydefect 0.10.1 for the correction", "known_error": "Seventeen donors' levels were 0.19 eV from measured ones on average, but the six deeper than 0.1 eV were 0.4 off and the worst 1.7."}, "notes": ["Charges from +1 to −1 were calculated, in a supercell of 66 atoms whose images lie 10.2 Å apart. There, at one mean-value k-point, away from Γ, VASP relaxed eleven defect structures with PBEsol, and then, with r²SCAN, the best at each charge that the defect held. A relaxation stops, often at its first step in the second functional, once it is predicted to gain under 4 meV more in the first or 8 meV in the second, and that gain is counted. One that runs out of steps may have up to 50 meV left. The size correction (after Kumagai and Oba) uses a static permittivity of 22 to 46 by axis. Of three sites it is on the one that is lowest at a charge of +1, by 0.01 and 0.57 eV in PBEsol. Its other charges were started only there, and on another site its levels may differ. Of the seven sites that O has, only three were calculated.", "Only the nearest neighbours are listed, so longer bonds may be left out.", "In our tests on nine oxides of Zn, Cd or main-group metals, DD-RSH-CAM's gap was always wider than the measured one, by 0.7 eV on average. So this gap may be too wide, and levels may lie nearer one edge or both than is given.", "The remaining notes are on the crystal's structure and ground state.", "The gap in r²SCAN is typically 20 to 30% too narrow, by our tests."], "caution": "Some of these results are doubtful; see the notes after them.", "structure": {"cell": {"a": 6.768, "b": 7.008, "c": 7.817, "alpha": 72.69, "beta": 88.8, "gamma": 76.67}, "sites": [["Bi", "1a", 0, 0, 0], ["Bi", "1b", 0, 0, 0.5], ["Bi", "2i", 0.2631, 0.4889, 0.3807], ["Bi", "2i", 0.2739, 0.5193, 0.875], ["Bi", "2i", 0.4837, 0.0065, 0.7586], ["O", "2i", 0.1113, 0.9113, 0.7733], ["O", "2i", 0.1017, 0.6817, 0.535], ["O", "2i", 0.1063, 0.6836, 0.1304], ["O", "2i", 0.2861, 0.0463, 0.4372], ["O", "2i", 0.2844, 0.068, 0.0234], ["O", "2i", 0.4758, 0.3759, 0.6907], ["O", "2i", 0.4739, 0.3387, 0.132]], "relaxed_in": "r²SCAN", "starting_structure": "a measured one from the Crystallography Open Database"}, "values": {"host_band_gap_eV": 2.74, "stable_charges": null, "transition_levels": [{"charges": "+1/-1", "above_valence_band_eV": null, "below_conduction_band_eV": null}]}, "ground_state": {"method": "r²SCAN", "program": "our DFT code", "energy_above_hull_meV_per_atom": 0, "magnetic_order": "none"}, "notes_on_the_results": {"notes": ["VASP then ran DD-RSH-CAM on two of the defect's structures and on the perfect cell, with the atoms held. Those are the states that were stable in r²SCAN or might become so, and the hybrid hasn't tested any other charge. The valence-band top is the perfect cell's highest level, moved by r²SCAN's step from its k-point to the true top, and the gap of 2.7 eV is DD-RSH-CAM's by our DFT code. These values leave out spin–orbit coupling, which narrows the ground state's gap by 0.04 eV. DD-RSH-CAM's share of exact exchange falls from 100% at short range to 16% at long range, which is the inverse of the crystal's electronic permittivity, and is half way between at 0.4 Å.", "The study in r²SCAN has these doubts. At a charge of −1, but for the move of the conduction-band bottom to HSE06's, electrons are bound hardly more deeply than in the perfect crystal, if at all, and may lie on the host. So that charge isn't counted. Whether a charge more negative than 0 is stable isn't known, since that turns on an energy that this method can't give. The hybrid ran only on its structures, so a level beside a charge of −1 isn't settled here either.", "As the Fermi level rises through the gap, the defect's charge seems to go from +1 to −1. (+1/−1) isn't settled: at a charge of 0, the search for a trapped electron found only one that has at most a quarter of its orbital on any one atom, and whose depth this method can't give. Such a carrier can still be a small polaron that one atom shares with its neighbours. By r²SCAN or r²SCAN+rVV10, with the self-interaction taken out, most that we examined had over two thirds of their orbital on seven atoms. Whatever that state's energy, the charges +1 and −1 cross 1.66 eV above the valence-band top and 1.08 eV below the conduction-band bottom, so the donor level is at least that deep. The charge of −1 may not be stable at all, since the state at a charge of 0 may lie lower.", "Counting from the valence-band top, the study from r²SCAN's energies, in HSE06's gap of 2.2 eV, has (+1/−1) unsettled at 1.34 eV. Not all of that study's levels are settled.", "At a charge of +1, it has 2 Bi at 2.19 to 2.39 Å, where O had 2 Bi at 2.06 to 2.21 Å. At a charge of −1, it has 2 Bi at 2.21 to 2.42 Å, where O had 2 Bi at 2.06 to 2.21 Å."]}, "run_times": {"this_property": ["Our DFT code, r²SCAN DFPT permittivity and Born charges with their ground state (22 atoms, 48 k-points, 48-point k-mesh for the density and further k-points of its own for the field's response): 41 s on 16 vCPUs (AMD EPYC).", "Our DFT code, RPA@r²SCAN dielectric matrix at one q-point with its ground state (22 atoms, 2 k-points, 1,435 empty bands, 150 eV screening cutoff): 38 s on 16 vCPUs (AMD EPYC).", "Our DFT code, DD-RSH-CAM single point (22 atoms, 36 k-points): 4.3 min on 16 vCPUs (AMD EPYC).", "Our DFT code, DD-RSH-CAM's screened stand-in single point with band energies (22 atoms, 36 k-points, bands at 5 k-points): 4.3 min on 16 vCPUs (AMD EPYC).", "Our DFT code, r²SCAN single point (22 atoms, 36 k-points): 19 s on 4 vCPUs (Intel Xeon Platinum 8488C).", "Our DFT code, HSE06 single point with band energies (22 atoms, 36 k-points, bands at 5 k-points): 4.5 min on 16 vCPUs (AMD EPYC).", "Our DFT code, r²SCAN single point with band energies (22 atoms, 60 k-points, bands at 4 k-points): 7 s on 16 vCPUs (AMD EPYC).", "Our DFT code, r²SCAN DFPT Γ-point phonons, permittivity and Born charges with their ground state (22 atoms, 48 k-points, 48-point k-mesh for the density and further k-points of its own for the field's response): 3.1 min on 16 vCPUs (AMD EPYC).", "pydefect, finite-size charge corrections, 20 runs: 2 to 6 s each on 4 vCPUs, summing to 51 s.", "Its runs, timed or not, include those on the perfect crystal, and the semilocal search for the defect's structures."]}}